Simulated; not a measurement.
{"formula": "WS2", "space_group": "P6_3/mmc", "property": "point defect", "of": {"defect": "W vacancy"}, "method": {"name": "HSE06 supercell at one k-point, with the atoms relaxed from where r²SCAN+rVV10 left them after a search in PBEsol, and corrected for its size", "program": "VASP 6.6.1, with our DFT code for the band gap and the permittivities, and pydefect 0.10.1 for the correction", "known_error": "This sort of defect wasn't checked systematically, but donors' levels deeper than 0.1 eV were 0.3 eV from measured ones on average, and anion vacancies' 0.5 eV; those tests had no relaxation in the hybrid."}, "notes": ["Charges from +2 to −4 were calculated, in a supercell of 54 atoms whose images lie 9.5 Å apart. There, at one mean-value k-point, away from Γ, VASP relaxed 40 defect structures with PBEsol, and then, with r²SCAN+rVV10, the best at each charge that the defect held. A relaxation stops, often at its first step in the second functional, once it is predicted to gain under 4 meV more in the first or 8 meV in the second, and that gain is counted. One that runs out of steps may have up to 50 meV left. The size correction (after Kumagai and Oba) uses a static permittivity of 5.4 to 13.3 by axis.", "The remaining notes are on the crystal's structure and ground state.", "The gap in r²SCAN+rVV10 is typically 20 to 30% too narrow, by our tests."], "caution": "Some of these results are doubtful; see the notes after them.", "structure": {"cell": {"a": 3.17, "c": 12.492}, "sites": [["W", "2c", "1/3", "2/3", 0.25], ["S", "4f", "1/3", "2/3", 0.6249]], "relaxed_in": "r²SCAN+rVV10", "starting_structure": "a measured one from the Crystallography Open Database"}, "values": {"stable_charges": null, "transition_levels": null}, "ground_state": {"method": "r²SCAN+rVV10", "program": "our DFT code", "energy_above_hull_meV_per_atom": 0, "magnetic_order": "none"}, "notes_on_the_results": {"notes": ["VASP then relaxed the perfect cell and seven of the defect's structures in HSE06, on the same lattice but without dispersion forces. The perfect cell's atoms moved by up to 0.02 Å, which gained 0.13 eV, and the defect's structures were given the same moves beforehand. The valence-band top is the perfect cell's highest level, moved by r²SCAN's step from its k-point to the true top. The gap of 1.59 eV is HSE06's by our DFT code on r²SCAN's structure, plus the 0.01 eV by which relaxing widened it at the cell's k-point. These values leave out spin–orbit coupling, which narrows the ground state's gap by 0.05 eV.", "With r²SCAN+rVV10, VASP also ran the states that are stable or nearly so in a larger supercell, of 114 atoms whose images lie 13.8 Å apart, but at a charge of +1, a carrier that was held in the first cell didn't stay localised there. So they all keep the first cell's energies, of which that state's is less sure than usual.", "Its levels in HSE06 aren't settled, since not every run finished soundly.", "Counting from the valence-band top, the study from r²SCAN+rVV10's energies, in HSE06's gap of 1.58 eV on r²SCAN's structure, has (0/−1) at 0.40 eV; (−1/−2) at 1.03 eV; (−2/−3) at 1.57 eV.", "These further numbers aren't settled. By HSE06's own states, at +1, 0, −1, −2, −3 and −4, (0/−1) lies 0.37 eV above the valence-band top, and (−1/−2) lies 0.50 eV below the conduction-band bottom."]}, "run_times": {"this_property": ["Our DFT code, r²SCAN single point, 2 runs (6 atoms): 5 s (98 k-points) and 5 s (432 k-points) on 4 vCPUs (AMD EPYC).", "Our DFT code, r²SCAN single point with band energies, 4 runs (6 atoms): from 4 s (98 k-points, bands at 7 k-points) to 5 s (98 k-points, bands at 21 k-points) on 4 vCPUs (AMD EPYC), summing to 18 s.", "Our DFT code, HSE06 single point with band energies (6 atoms, 243 k-points, bands at 4 k-points): 33 s on 16 vCPUs (AMD EPYC).", "Our DFT code, r²SCAN DFPT Γ-point phonons, permittivity and Born charges with their ground state (6 atoms, 243 k-points, further k-points of its own for the field's response): 18 s on 16 vCPUs (AMD EPYC).", "pydefect, finite-size charge corrections, 49 runs: 2 to 4 s each on 4 vCPUs, summing to 2.0 min.", "Its runs, timed or not, include those on the perfect crystal, and the semilocal search for the defect's structures."]}}